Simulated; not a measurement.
{"material": "amorphous SiO₂/largely crystalline HfO₂ with an oxide layer of 50% Nb and 50% Sc", "family": "dipole layers between amorphous silica and largely crystalline hafnia", "design": {"dopant": "Sc", "codopant": "Nb", "share": 50}, "added_cations_1e14_per_cm2": {"Nb": 3.63, "Sc": 3.63}, "method": "Learned potentials made this structure. NEP89 quenched the two films, and PET-MAD relaxed them, and then, with every mass set to 25 u, melted the middle of the stack at 5000 K, held it at 3200 K for 4.5 ps, cooled it to 1400 K in 9 ps and then to 100 K, and relaxed it. r²SCAN at 500 eV (PAW, Γ point, dipole correction) then relaxed it for up to 12 steps, towards 0.12 eV/Å. Atoms tagged 0 stayed where the potentials put them, and those tagged 2 moved as one body. The undoped stacks' and crystalline oxides' values were calculated beforehand in the DFT code, with the same PAW files. A threshold shift is the vacuum step of a blank, which is the same stack with a layer of HfO₂, less this stack's.", "check_against_measurements": "This method missed its check: for six elements, differences between mean shifts were 0.32 V off, where 0.25 was allowed and predicting no change gives 0.44. That supports a large change's direction, and not its size. The other quantities are unchecked. No measured shift was compared for Nb. Measured with Sc alone, in other stacks: −0.05 V for a whole film of its oxide, with fixed charge taken out (Adachi et al., ECS Transactions 11(4), 157, 2007).", "limits": "There is no silicon channel, gate metal or fixed charge, and the layer was put at the interface by hand. The potentials have no explicit long-range electrostatics. PET-MAD's energies favour large dipoles more than r²SCAN's do, so it probably exaggerates differences between layers. The slab's free faces can set its gap. The melt's height is fixed by an assumed volume for each oxide, which the added thickness mostly repeats.", "note": "This is one small glass. Its step scatters from glass to glass by 0.6 to 1.2 V, depending on the layer, so only the mean of many is a prediction. A state's shares are as the DFT code divides it among the atoms, and another division would give other shares.", "zero_of_the_shifts": "The blank only adds HfO₂ to HfO₂, which should shift nothing, yet its vacuum step lies 0.26 ± 0.05 V from that of the stack with no layer, for an unknown cause. So the zero of these shifts is unsure by about that much, and those from the blank were mostly more negative than the measured ones. This layer's mean shift is negative from the blank and positive from the stack with no layer, so the calculation doesn't show which way it moves a threshold.", "threshold_shift_of_all_cells_V": {"mean": -0.1, "standard_error": 0.065, "cells": 128, "mean_from_the_stack_with_no_layer": 0.164}, "r2SCAN": {"vacuum_step_hafnia_less_silica_eV": -1.708, "slab_gap_eV": 3.364, "highest_filled_state_shares": {"Si": 0.0, "O": 0.95, "Hf": 0.05, "Nb": 0.0, "Sc": 0.0}, "lowest_empty_state_shares": {"Si": 0.01, "O": 0.32, "Hf": 0.0, "Nb": 0.62, "Sc": 0.04}, "threshold_shift_V": 0.103, "largest_force_left_eV_per_angstrom": 0.113, "dopants": {"Nb": {"effective_coordination_number": 4.35, "oxygen_bond_angstrom": 1.91, "share_of_its_oxygens_on_Si": 0.47, "share_of_its_oxygens_on_Hf": 0.24}, "Sc": {"effective_coordination_number": 4.69, "oxygen_bond_angstrom": 2.057, "share_of_its_oxygens_on_Si": 0.6, "share_of_its_oxygens_on_Hf": 0.2}}, "Si_O_Si_bridges": 39, "oxygens_on_one_Si": 18, "O_O_bonds": 0}, "structure_from_the_learned_potentials": {"cell_angstrom": [10.5, 10.5, 30.0], "elements": "Si Si O O Si O O Si O Si Si Si O O O O Si Si O O O O Si O O O O O Si O Si O O O O O Si O Si O Si O O O O O O O O O Si O Si Si Si Si O Si O O O O O Si Si O O O O O O Si O Hf O Hf O O O O O O O O O Hf O Hf Hf O O O O O O Hf Hf O Hf Hf O O O O O O Hf Hf O Hf Hf Hf O O Hf O Hf O O Hf O Hf O O Hf Hf O Hf O O O O O O Hf O O O O Hf O Hf O O Nb O O Sc O O O O Nb Nb Sc O O O O Sc Nb O O O Sc O O O", "tags": "011000010001101000101101010110100101011010111000000101110001111011010101222121111121211212211212111121122221112122212222222212112221112211221111111111111111111111111111", "positions_angstrom": [[4.136, 7.156, 6.673], [9.527, 2.012, 14.222], [0.272, 7.484, 13.438], [8.192, 3.64, 8.991], [0.783, 10.255, 6.325], [3.46, 0.611, 9.357], [5.888, 6.121, 8.892], [0.987, 5.47, 17.288], [10.328, 5.417, 8.27], [1.398, 2.364, 6.818], [1.23, 7.497, 6.244], [3.954, 5.793, 16.897], [9.937, 9.471, 11.432], [1.045, 3.868, 6.394], [1.218, 1.025, 10.552], [9.166, 0.664, 9.19], [3.33, 0.616, 7.75], [4.938, 7.411, 9.288], [10.44, 5.664, 18.534], [4.761, 0.127, 7.21], [8.491, 3.208, 13.934], [6.231, 8.388, 15.392], [5.347, 4.935, 7.869], [7.607, 9.193, 10.691], [4.253, 4.158, 8.779], [5.988, 10.277, 12.521], [7.31, 9.97, 7.426], [1.086, 6.777, 10.42], [9.021, 8.353, 10.717], [4.71, 5.647, 6.554], [8.324, 3.128, 10.558], [0.608, 2.029, 8.199], [0.932, 1.259, 5.689], [9.434, 7.709, 9.311], [3.703, 7.352, 8.232], [2.254, 4.562, 10.456], [5.804, 9.42, 7.494], [2.563, 5.711, 17.862], [1.456, 2.603, 15.948], [8.168, 1.87, 7.044], [10.499, 1.58, 9.638], [9.794, 10.191, 6.921], [9.441, 0.95, 13.006], [4.74, 4.776, 11.381], [4.245, 7.714, 10.736], [0.265, 6.257, 5.801], [1.03, 7.616, 7.873], [5.348, 8.243, 6.426], [2.071, 10.156, 7.343], [5.714, 8.797, 8.998], [7.937, 3.423, 7.418], [9.905, 2.753, 10.582], [8.584, 0.428, 7.668], [2.835, 1.077, 10.732], [3.784, 3.995, 10.366], [1.629, 5.63, 11.48], [6.418, 3.913, 7.241], [10.377, 4.962, 6.708], [2.784, 7.264, 5.816], [3.082, 8.781, 16.223], [3.559, 2.495, 10.973], [7.912, 4.27, 11.648], [0.552, 2.454, 14.584], [0.256, 6.779, 9.038], [7.762, 4.481, 13.273], [7.551, 1.744, 11.08], [2.973, 2.084, 7.12], [8.818, 7.082, 11.72], [0.846, 8.879, 5.474], [3.051, 2.756, 15.538], [8.918, 4.305, 6.463], [9.84, 6.367, 12.766], [3.473, 0.376, 24.462], [10.093, 7.374, 22.999], [5.959, 2.125, 22.699], [5.945, 7.174, 19.267], [5.957, 5.624, 22.706], [9.564, 3.886, 20.723], [8.416, 3.857, 16.778], [4.086, 2.265, 18.903], [4.522, 5.665, 19.456], [5.73, 7.469, 12.773], [0.708, 9.122, 22.706], [2.248, 9.222, 18.785], [0.706, 5.625, 22.712], [4.995, 9.059, 16.682], [1.894, 3.831, 20.352], [2.18, 2.125, 24.091], [2.911, 2.124, 20.54], [8.722, 3.873, 24.467], [8.683, 2.13, 22.503], [4.983, 7.017, 17.41], [6.143, 2.307, 15.428], [3.436, 2.131, 22.507], [8.252, 9.221, 13.503], [10.093, 3.874, 22.996], [8.656, 2.038, 20.402], [10.02, 7.421, 20.803], [2.849, 5.564, 20.489], [5.648, 0.727, 19.026], [5.958, 9.123, 22.703], [9.86, 0.228, 20.698], [8.876, 1.578, 18.388], [3.434, 9.122, 22.51], [3.471, 3.874, 24.465], [8.68, 5.623, 22.51], [2.179, 5.623, 24.095], [0.647, 9.148, 20.19], [4.508, 0.6, 16.955], [9.14, 5.75, 20.03], [2.179, 9.123, 24.094], [1.426, 9.788, 16.962], [8.722, 0.377, 24.457], [8.72, 7.374, 24.469], [7.428, 9.122, 24.091], [4.919, 7.654, 20.903], [10.096, 0.374, 22.99], [6.281, 3.873, 24.516], [3.43, 5.623, 22.509], [7.43, 2.125, 24.087], [3.47, 7.373, 24.464], [4.846, 0.375, 22.992], [6.283, 0.376, 24.516], [1.03, 3.872, 24.522], [8.368, 9.821, 18.754], [7.428, 5.623, 24.094], [4.769, 4.37, 17.187], [5.604, 3.932, 19.306], [1.033, 0.375, 24.517], [1.03, 7.376, 24.526], [6.28, 7.375, 24.519], [6.25, 2.426, 17.914], [6.342, 4.976, 13.802], [2.032, 0.217, 20.716], [4.842, 3.874, 22.991], [8.682, 9.12, 22.508], [4.416, 3.754, 20.951], [2.188, 7.519, 20.611], [0.708, 2.126, 22.703], [4.843, 7.372, 22.993], [10.311, 9.367, 18.295], [3.553, 9.153, 20.367], [6.928, 10.309, 17.497], [4.593, 0.452, 20.792], [4.471, 8.966, 12.197], [8.959, 1.224, 15.528], [3.622, 6.038, 15.333], [10.246, 9.494, 13.461], [2.582, 6.066, 12.702], [0.983, 3.911, 16.771], [5.034, 9.185, 18.837], [6.879, 2.82, 20.291], [7.929, 2.218, 16.808], [7.755, 0.04, 12.007], [7.213, 7.553, 13.988], [7.292, 0.303, 20.113], [3.407, 8.495, 13.525], [0.211, 5.15, 12.171], [3.307, 10.474, 11.804], [2.016, 7.418, 14.747], [4.698, 2.432, 16.466], [0.793, 9.334, 15.147], [7.134, 5.462, 19.482], [8.697, 5.791, 13.796], [4.604, 5.751, 13.06], [0.85, 6.54, 16.114], [7.776, 7.973, 19.116], [1.4, 1.254, 16.855]]}, "structure_after_r2SCAN": {"cell_angstrom": [10.5, 10.5, 30.0], "elements": "Si Si O O Si O O Si O Si Si Si O O O O Si Si O O O O Si O O O O O Si O Si O O O O O Si O Si O Si O O O O O O O O O Si O Si Si Si Si O Si O O O O O Si Si O O O O O O Si O Hf O Hf O O O O O O O O O Hf O Hf Hf O O O O O O Hf Hf O Hf Hf O O O O O O Hf Hf O Hf Hf Hf O O Hf O Hf O O Hf O Hf O O Hf Hf O Hf O O O O O O Hf O O O O Hf O Hf O O Nb O O Sc O O O O Nb Nb Sc O O O O Sc Nb O O O Sc O O O", "tags": "011000010001101000101101010110100101011010111000000101110001111011010101222121111121211212211212111121122221112122212222222212112221112211221111111111111111111111111111", "positions_angstrom": [[4.136, 7.156, 6.673], [9.437, 1.914, 14.17], [0.187, 7.404, 13.365], [8.192, 3.64, 8.991], [0.783, 10.255, 6.325], [3.46, 0.611, 9.357], [5.888, 6.121, 8.892], [0.878, 5.322, 17.196], [10.328, 5.417, 8.27], [1.398, 2.364, 6.818], [1.23, 7.497, 6.244], [3.848, 5.64, 16.819], [9.884, 9.4, 11.404], [1.045, 3.868, 6.394], [1.2, 0.994, 10.544], [9.166, 0.664, 9.19], [3.33, 0.616, 7.75], [4.938, 7.411, 9.288], [10.328, 5.531, 18.437], [4.761, 0.127, 7.21], [8.401, 3.113, 13.899], [6.149, 8.267, 15.366], [5.347, 4.935, 7.869], [7.562, 9.137, 10.648], [4.253, 4.158, 8.779], [5.939, 10.232, 12.498], [7.31, 9.97, 7.426], [1.06, 6.779, 10.431], [8.971, 8.295, 10.676], [4.71, 5.647, 6.554], [8.3, 3.081, 10.538], [0.608, 2.029, 8.199], [0.932, 1.259, 5.689], [9.415, 7.691, 9.268], [3.703, 7.352, 8.232], [2.235, 4.561, 10.418], [5.804, 9.42, 7.494], [2.449, 5.577, 17.773], [1.354, 2.458, 15.896], [8.168, 1.87, 7.044], [10.495, 1.571, 9.633], [9.794, 10.191, 6.921], [9.366, 0.867, 12.943], [4.699, 4.756, 11.383], [4.218, 7.701, 10.725], [0.265, 6.257, 5.801], [1.03, 7.616, 7.873], [5.348, 8.243, 6.426], [2.071, 10.156, 7.343], [5.714, 8.797, 8.998], [7.937, 3.423, 7.418], [9.886, 2.729, 10.586], [8.584, 0.428, 7.668], [2.814, 1.056, 10.728], [3.76, 3.982, 10.352], [1.587, 5.598, 11.454], [6.418, 3.913, 7.241], [10.377, 4.962, 6.708], [2.784, 7.264, 5.816], [2.947, 8.584, 16.187], [3.514, 2.488, 10.969], [7.858, 4.212, 11.625], [0.461, 2.348, 14.527], [0.256, 6.779, 9.038], [7.696, 4.402, 13.242], [7.515, 1.694, 11.031], [2.973, 2.084, 7.12], [8.753, 6.996, 11.641], [0.846, 8.879, 5.474], [2.94, 2.6, 15.473], [8.918, 4.305, 6.463], [9.768, 6.279, 12.689], [3.291, 0.219, 24.365], [9.911, 7.217, 22.901], [5.777, 1.968, 22.601], [5.816, 7.003, 19.195], [5.774, 5.466, 22.608], [9.368, 3.741, 20.604], [8.28, 3.698, 16.71], [3.947, 2.106, 18.782], [4.39, 5.512, 19.372], [5.666, 7.412, 12.764], [0.526, 8.965, 22.609], [2.146, 9.074, 18.71], [0.523, 5.468, 22.615], [4.856, 8.898, 16.622], [1.748, 3.676, 20.24], [1.998, 1.968, 23.993], [2.768, 1.972, 20.426], [8.539, 3.716, 24.37], [8.5, 1.972, 22.406], [4.88, 6.852, 17.334], [6.027, 2.126, 15.352], [3.253, 1.974, 22.409], [8.173, 9.132, 13.451], [9.91, 3.717, 22.898], [8.502, 1.874, 20.307], [9.877, 7.263, 20.713], [2.706, 5.408, 20.383], [5.551, 0.587, 18.972], [5.776, 8.966, 22.606], [9.718, 0.07, 20.609], [8.735, 1.402, 18.311], [3.251, 8.965, 22.413], [3.289, 3.717, 24.368], [8.497, 5.466, 22.413], [1.997, 5.466, 23.998], [0.523, 8.994, 20.115], [4.382, 0.422, 16.888], [8.987, 5.618, 19.906], [1.996, 8.966, 23.996], [1.31, 9.635, 16.908], [8.539, 0.22, 24.36], [8.538, 7.217, 24.371], [7.246, 8.965, 23.994], [4.779, 7.482, 20.818], [9.914, 0.217, 22.893], [6.098, 3.716, 24.419], [3.248, 5.466, 22.411], [7.248, 1.968, 23.99], [3.288, 7.216, 24.366], [4.664, 0.218, 22.895], [6.1, 0.219, 24.419], [0.848, 3.715, 24.425], [8.24, 9.629, 18.687], [7.246, 5.466, 23.996], [4.647, 4.212, 17.109], [5.455, 3.769, 19.207], [0.851, 0.218, 24.419], [0.848, 7.219, 24.429], [6.098, 7.218, 24.422], [6.122, 2.269, 17.815], [6.289, 4.912, 13.792], [1.897, 0.064, 20.63], [4.66, 3.717, 22.894], [8.5, 8.963, 22.411], [4.256, 3.589, 20.845], [2.055, 7.362, 20.523], [0.526, 1.969, 22.606], [4.66, 7.215, 22.895], [10.196, 9.208, 18.217], [3.432, 8.993, 20.277], [6.821, 10.153, 17.442], [4.442, 0.309, 20.697], [4.42, 8.931, 12.198], [8.871, 1.085, 15.45], [3.537, 5.903, 15.256], [10.16, 9.408, 13.426], [2.516, 6.024, 12.699], [0.883, 3.752, 16.733], [4.934, 9.019, 18.771], [6.682, 2.558, 20.16], [7.804, 2.057, 16.724], [7.696, -0.018, 11.961], [7.161, 7.458, 13.972], [7.176, 0.096, 20.053], [3.365, 8.453, 13.535], [0.166, 5.079, 12.104], [3.272, 10.446, 11.801], [1.926, 7.282, 14.668], [4.578, 2.251, 16.395], [0.689, 9.189, 15.101], [6.987, 5.268, 19.397], [8.648, 5.702, 13.738], [4.544, 5.699, 13.073], [0.733, 6.365, 15.998], [7.676, 7.76, 19.034], [1.279, 1.101, 16.784]]}, "run_times": ["melt and quench of 2 cells with the learned potential PET-MAD, 64 runs (168 atoms): 2,104 to 5,550 s each on 4 vCPUs (AMD EPYC, Intel Xeon).", "r²SCAN relaxation, 128 runs (168 atoms): 101 to 1,248 s each on 16 vCPUs (AMD EPYC, Intel Xeon).", "HSE06 single point, 4 runs (168 atoms): 422 to 907 s each on 16 vCPUs (AMD EPYC, Intel Xeon)."]}